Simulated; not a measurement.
{"formula": "LaMg4Sn2", "space_group": "P4_2/mnm", "property": "plasma frequency and Fermi velocity", "method": {"name": "r²SCAN", "program": "The DFT code and BoltzTraP2 26.3.1", "known_error": "In our tests on 28 metals, its plasma frequencies missed the measured ones by 13% in the median and were mostly too high, most of all in the magnets Fe and FeSn, at 1.7 and 2.6 times the measured."}, "notes": ["BoltzTraP2 interpolated the bands from 165 irreducible k-points. The sums over the Fermi surface are at 300 K, without spin–orbit coupling. The plasma frequency is Drude's, unscreened. All electrons are taken to have one mean free path λ, which isn't calculated. Correlations that make electrons heavier are left out."], "structure": {"cell": {"a": 8.81, "c": 4.574}, "sites": [["La", "2a", 0, 0, 0], ["Mg", "8i", 0.153, 0.5928, 0], ["Sn", "4f", 0.2956, 0.2956, 0]], "relaxed_in": "r²SCAN", "starting_structure": "a calculated one from the Open Quantum Materials Database"}, "values": {"plasma_frequency_eV": 3.91, "rms_fermi_velocity_1e5_m_per_s": 7.03, "resistivity_times_mean_free_path_1e-16_ohm_m2": 24.4, "lowest_plasma_frequency_eV": 3.63, "highest_plasma_frequency_eV": 4.42, "resistivity_times_mean_free_path_along_best_axis_1e-16_ohm_m2": 19.4, "resistivity_times_mean_free_path_along_worst_axis_1e-16_ohm_m2": 28.1}, "ground_state": {"method": "r²SCAN", "program": "dft", "energy_above_hull_meV_per_atom": 19, "magnetic_order": "none"}, "notes_on_the_results": {"notes": ["The plasma frequency is 3.63 eV in the ab plane and 4.42 along c, with a root mean square of 3.91. On their own k-mesh, these sums have 0.30 states per eV and atom at the Fermi level.", "The resistivity times λ is 28.1 × 10⁻¹⁶ Ω m² in the ab plane and 19.4 along c, with a harmonic mean of 24.4."]}, "run_times": {"this_property": ["r²SCAN single point with band energies, 5 runs (14 atoms, 160 k-points): from 10 s (bands at 36 k-points) to 28 s (bands at 320 k-points) on 16 vCPUs, summing to 89 s.", "BoltzTraP2, band interpolation and Boltzmann transport, 3 runs (14 atoms, 6 bands): from 5 s (36 irreducible k-points) to 5 s (165 irreducible k-points) on 4 vCPUs (AMD EPYC), summing to 15 s.", "Together these used 25 vCPU-minutes."]}}